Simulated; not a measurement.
{"property": "capture of carriers at a defect's level", "host": "wurtzite GaN", "formula": "GaN", "space_group": "P6_3mc", "defect": "P on a site of N next to an interstitial N", "symbol": "P_N–N_i", "level": "(+2/+1)", "method": "Every value is calculated by DFT, and not measured, in our plane-wave PAW DFT code. Each is under its method's name: the screened hybrid HSE06; DD-r²SCAN, which is r²SCAN with a share of 1/ε∞ = 0.184 of unscreened exact exchange; the middle-range hybrid HISS; or plain r²SCAN, whose gap is too narrow. The cell has 156 sites, on r²SCAN's lattice, with one mean-value k-point and smooth cutoffs centred on 480 eV (HSE06 and HISS) and 510 eV (DD-r²SCAN and r²SCAN). Each charge's start came from a search of many sites, shapes and spins in r²SCAN and HSE06, on an earlier build, or from further HSE06 relaxations that bettered it. HSE06 relaxed those starts. To find two states that a downhill path joins, one charge's structure is then given the other charge and relaxed. Each method relaxed both states at those spins, and followed each along the line through the minima, with closed shells kept unpolarised. Lower electronic states were searched for at both minima's structures, and not at the other points. The points take a looser SCF tolerance than the default, which moved a test's energy by under 0.2 meV. Where the carrier leaves its orbital on the defect, the difference of the two curves is extended as a straight line. Levels have Kumagai and Oba's correction (Phys. Rev. B 89, 195205), and count from that method's own band edges. The ions beyond the cell are added, as a second vibration that a point charge displaces, to the relaxation energies, Huang–Rhys factors, light, barriers and cross-sections. Cross-sections follow Alkauskas, Yan and Van de Walle (Phys. Rev. B 90, 075202), on each method's anharmonic curves. All take HSE06's electron–phonon coupling with the bands within 26 meV of the edge, uncorrected for the cell's charge, and a point charge's Sommerfeld factor at HSE06's harmonic mean mass. That analysis is by our own code. There is no spin–orbit coupling, dispersion term, vibrational entropy or narrowing of the gap by vibrations.", "lab_check": {"result": "This kind missed most of the marks that were set before it was compared with measurements. Only its levels passed. The figures are HSE06's, mostly for Si, Ge and GaN, and no gate oxide or silicon nitride was checked.", "levels": "Passed in HSE06 and DD-r²SCAN, and missed in the other two. 55 of 57 were found, and missed by 0.13 eV on average (10% of the gap), and by up to 0.67. DD-r²SCAN's missed by 0.13, HISS's by 0.18 and r²SCAN's by 0.28. Differences within a host missed by 0.14 eV, which is 90% of their mean size, though those over 0.2 eV had the right sign in 93% of pairs. The only three in oxides (Ga₂O₃ and ZnO) were all about 0.4 eV too shallow (34 to 71% of their depth). HSE06's gaps of GaN and AlN are 8% too narrow, and the other hybrids' 5 to 16% too wide. Oxides' gaps may be further off.", "relaxation_energies": "Missed. 20 were too large by 0.17 eV on average (53% of the measured mean), as an offset and not a factor, and the other hybrids' were larger still. In GaN about 0.07 eV of that comes from how the measured ones are defined. Changes within a host were good to 28%, and those over 0.1 eV had the right sign in 96% of pairs. Ten phonon energies were 37% too low, largely as they leave out the ions beyond the cell.", "light": "Missed. All 16 energies were too low, by 0.45 eV on average (17%; DD-r²SCAN's missed by 12% and HISS's by 11%) and by up to 1.3 in ZnO, though changes over 0.2 eV within a host all had the right sign. Ten widths in GaN were within 11% on average, but their order was unreliable.", "cross_sections": "Missed badly. 30 of 44 got a value. The 16 that release under three times their relaxation energy were off by a median factor of 10, and by up to 10⁵. The other 14 were off by a median factor of about 6,000, and by up to 10¹⁰ or more, nearly all too low, as were all 7 at attractive centres.", "barriers": "Missed. The cross-sections' own had a value for only 11, which missed by 0.02 eV on average, or as much as their size. Of the 16 classical barriers on the curves, 8 were under 0.1 eV, and the rest were 0.12 to 2.3 eV. So a high barrier or a small cross-section here doesn't show that the real capture is slow."}, "known_error": "A random sample, of 69 levels of 25 defects, was repeated in HSE06 in a cell about twice as large, at one k-point. In gaps over 2 eV the levels moved by 0.3% of the gap on average, the relaxation energies by 1.5% of their mean and the barriers by 5% of theirs. In narrower gaps those were 1.3%, 7% and 27%, the last mostly in a few cases. Cross-sections typically moved under twofold, but at worst by over 10⁵ (in Ge). By the later, fuller set of those repeats, about one in nine distances between the minima, and one in seven Huang–Rhys factors, moved by 10% or more. Searching 26 crossings in all coordinates changed their barriers by about 20% of their mean, and lowered 5 by over 0.1 eV. In a small cell, VASP's HSE06 repeated 172 sums of the two relaxation energies to 0.3% of their mean in the wider gaps, and to 0.5% in the narrower. In one more it ended in another electronic state, and was 55% higher. A barrier that rests on an extended curve is rough. Searching 61 defects again, with three times the random moves, found a lower state at 7 of their 183 stable charges (4%).", "definitions": "Q is the mass-weighted distance along the straight line from the higher charge's minimum (x = 0) to the lower's (x = 1). A charge's relaxation energy is its energy at the other's structure above its own minimum. Its phonon energy is from the cell's curvature along Q about that minimum, and its Huang–Rhys factor counts the phonons in its relaxation. A barrier on the curves is the least classical energy at which the two states meet, with the carrier at its band's edge. Tunnelling or a crossing off the line can make a real activation energy far lower, and a repulsive centre's field adds to it. Marcus's is (released − λ)²/4λ, for the mean relaxation energy λ, where the two are within twofold. A capture is inverted if it releases more than the final charge's relaxation energy. Light's energies are vertical ones, between the level and that band's edge. They're given where they lie in the gap and both charges keep the carrier on the defect, and don't show that it glows. A width is at half height, for a Gaussian. It takes one vibration along the line for all those in the cell, and so is narrower than they would give wherever soft and stiff ones both take part. A cross-section is for direct capture by many phonons alone, into one final structure, and is the coefficient over √(3kT/m), with the density-of-states mass. It leaves out capture through excited or hydrogen-like states, other vibrations, Auger capture and light, so a real one can be far larger. The carrier is taken to be in its band, though many oxides trap holes by themselves. A host's atom between the sites, with an empty site beside it, has sometimes just swung aside by about 1 Å, with its bonds whole. A small v is a vacancy.", "notes_with_values_in_HSE06_unless_they_name_another_method": ["Some of these results are doubtful; see the notes after them."], "band_gap_eV": {"HSE06": 3.21, "DD-r²SCAN": 3.69, "HISS": 4.06, "r²SCAN": 2.36}, "level_above_valence_band_eV": {"HSE06": 0.32, "DD-r²SCAN": 0.41, "HISS": 0.52, "r²SCAN": -0.17}, "distance_between_the_minima_u½Å": {"HSE06": 2.53, "DD-r²SCAN": 2.48, "HISS": 2.71, "r²SCAN": 2.09}, "longest_move_of_an_atom_Å": {"HSE06": 0.19, "DD-r²SCAN": 0.19, "HISS": 0.22, "r²SCAN": 0.15}, "part_of_each_relaxation_energy_from_ions_beyond_the_cell_eV": 0.14, "states": [{"charge": 2, "net_spin_μB": 1, "structure_in_HSE06": "One P lies on a 4-fold site of N, with 4 Ga at 2.18 to 2.24 Å. One N lies 0.60 Å from a 4-fold site of N, with 1 N at 1.17 Å and 2 Ga at 2.08 to 2.22 Å. Those two atoms are 3.28 Å apart. Of the host's other atoms, these have drawn apart: Ga–N from 1.95 to 2.83 Å and Ga–N from 1.95 to 2.82 Å.", "relaxation_is_a_rough_one_from_an_extended_curve_in": "HSE06, DD-r²SCAN and r²SCAN", "relaxation_energy_eV": {"HSE06": 0.86, "DD-r²SCAN": 0.86, "HISS": 1.04, "r²SCAN": 0.62}, "phonon_energy_meV": {"HSE06": 30, "DD-r²SCAN": 31, "HISS": 32, "r²SCAN": 30}, "Huang_Rhys_factor": {"HSE06": 25.0, "DD-r²SCAN": 25.0, "HISS": 30.0, "r²SCAN": 17.0}}, {"charge": 1, "net_spin_μB": 2, "structure_in_HSE06": "One P lies on a 4-fold site of N, with 4 Ga at 2.19 to 2.23 Å. One N lies 0.65 Å from a 4-fold site of N, with 1 N at 1.25 Å and 2 Ga at 1.92 to 1.94 Å. Those two atoms are 3.29 Å apart. Of the host's other atoms, these have drawn apart: Ga–N from 1.95 to 2.74 Å and Ga–N from 1.95 to 2.69 Å.", "relaxation_energy_eV": {"HSE06": 1.13, "DD-r²SCAN": 1.13, "HISS": 1.31, "r²SCAN": 0.86}, "phonon_energy_meV": {"HSE06": 38, "DD-r²SCAN": 39, "HISS": 39, "r²SCAN": 38}, "Huang_Rhys_factor": {"HSE06": 27.0, "DD-r²SCAN": 27.0, "HISS": 31.0, "r²SCAN": 20.0}}], "electron_capture": {"reaction": "P_N–N_i(+2) + e⁻ → P_N–N_i(+1)", "centre": "attractive", "energy_released_eV": {"HSE06": 2.89, "DD-r²SCAN": 3.28, "HISS": 3.54, "r²SCAN": 2.53}, "barrier_rests_on_an_extended_curve_in": "DD-r²SCAN and HISS", "Marcus's_barrier_eV": {"HSE06": 0.91, "DD-r²SCAN": 1.3, "HISS": 1.18, "r²SCAN": 1.09}, "emitted_light_eV": {"HSE06": 1.77, "DD-r²SCAN": 2.14, "HISS": 2.22, "r²SCAN": 1.68}, "its_width_at_0_K_eV": {"HSE06": 0.52, "DD-r²SCAN": 0.53, "HISS": 0.56, "r²SCAN": 0.49}, "doubts_on_the_cross_section": "The coupling along the line is very weak, as it is where symmetry forbids it, so other vibrations, or a band just past the edge, may carry the capture. An attractive centre often captures much faster through its hydrogen-like states.", "direct_multiphonon_cross_section_at_300_K_cm²": {"HSE06": 9.8e-23, "DD-r²SCAN": "under 1e-24", "HISS": "under 1e-24", "r²SCAN": 1.2e-22}, "in_HSE06": {"coupling_eV_per_u½Å": 0.0039, "coupling_taken_at": "P_N–N_i(+2)", "Sommerfeld_factor_at_300_K": 15.0, "coefficient_at_300_K_cm³_per_s": 2.5e-15, "cross_section_cm²": {"150 K": 2.5e-24, "450 K": 2e-21}, "its_activation_energy_near_300_K_eV": 0.18}}, "hole_capture": {"reaction": "P_N–N_i(+1) + h⁺ → P_N–N_i(+2)", "centre": "repulsive", "energy_released_eV": {"HSE06": 0.32, "DD-r²SCAN": 0.41, "HISS": 0.52, "r²SCAN": -0.17}, "barrier_on_the_curves_eV": {"DD-r²SCAN": 0.07, "HISS": 0.08}, "Marcus's_barrier_eV": {"HSE06": 0.11, "DD-r²SCAN": 0.09, "HISS": 0.09, "r²SCAN": 0.28}, "absorbed_light_that_frees_the_carrier_eV": {"HSE06": 1.45, "DD-r²SCAN": 1.55, "HISS": 1.83, "r²SCAN": 0.69}, "direct_multiphonon_cross_section_at_300_K_cm²": {"HSE06": 1.2e-18, "DD-r²SCAN": 3.8e-18, "HISS": 2.9e-18, "r²SCAN": 3.9e-22}, "its_range_among_the_hybrids_in_decades": 0.5, "in_HSE06": {"coupling_eV_per_u½Å": 0.023, "coupling_taken_at": "P_N–N_i(+2)", "Sommerfeld_factor_at_300_K": 0.0056, "coefficient_at_300_K_cm³_per_s": 1.2e-11, "cross_section_cm²": {"150 K": 5.6e-20, "450 K": 5e-18}, "its_activation_energy_near_300_K_eV": 0.1}}, "agreement_between_methods": {"the_level_lies": {"in the gap's lower half": "HSE06, DD-r²SCAN and HISS", "outside the gap": "r²SCAN"}, "the_lower_barrier_on_the_curves_is": {"the hole's": "HSE06, DD-r²SCAN, HISS and r²SCAN"}, "the_electron's_capture_is": {"inverted": "HSE06, DD-r²SCAN, HISS and r²SCAN"}, "the_hole's_capture_is": {"not inverted": "HSE06, DD-r²SCAN, HISS and r²SCAN"}, "range_of_λ_among_the_hybrids_as_percent_of_its_mean": 17}, "atoms_in_HSE06": {"orbital_that_takes_the_carrier": "By Löwdin's projections at x = 0.5 and one k-point, which can make like atoms differ, it has 42% on N2 (mostly p) and 27% on N1 (mostly p), and 3% on the half of the atoms that is furthest from the defect.", "bonds_and_near_distances_that_change_most_Å_from_+2_to_+1": ["Ga5–N1 2.221 → 1.974", "Ga1–N1 2.078 → 1.964", "Ga2–N2 2.035 → 1.937", "Ga7–N2 2.020 → 1.924", "N1–N2 1.169 → 1.252", "Ga8–N3 1.969 → 1.937"], "columns": "atom | place at x = 0, in Å from the defect's middle | move to x = 1, in Å | moments at x = 0 and 1, in μB | Bader charges likewise", "nearest_atoms": ["N1 | 1.01 -1.29 -0.14 | -0.07 0.11 -0.05 | 0.46 0.74 | -0.37 -0.65", "P1 | -1.01 1.29 0.14 | -0.02 -0.01 0.01 | 0.00 0.01 | -1.11 -1.12", "N2 | 0.13 -1.78 0.46 | -0.03 0.00 0.06 | 0.27 0.70 | -0.46 -0.70", "Ga1 | 2.47 -0.27 0.93 | -0.09 -0.08 -0.07 | 0.03 0.07 | 1.68 1.70", "Ga2 | -1.42 -0.63 1.09 | 0.03 -0.05 -0.03 | 0.05 0.07 | 1.48 1.51", "Ga3 | 0.75 2.37 0.93 | 0.00 -0.02 -0.02 | 0.00 0.00 | 1.54 1.53", "Ga4 | -1.07 1.32 -2.08 | 0.00 -0.01 0.01 | 0.00 0.00 | 1.55 1.54", "Ga5 | 0.56 -1.43 -2.31 | 0.02 0.04 0.19 | 0.02 0.07 | 1.68 1.71", "Ga6 | -2.84 2.34 0.89 | -0.01 0.00 0.00 | 0.00 0.00 | 1.53 1.52", "Ga7 | 0.47 -3.71 0.93 | 0.01 0.09 0.01 | 0.04 0.06 | 1.68 1.70", "N3 | 2.16 -0.47 -2.50 | 0.03 0.01 -0.02 | 0.00 0.02 | -1.65 -1.68", "N4 | 2.26 1.43 0.16 | 0.00 -0.01 0.00 | 0.02 0.02 | -1.66 -1.67", "Ga8 | 2.17 -0.47 -4.47 | -0.01 -0.01 0.01 | 0.00 0.00 | 1.69 1.70"]}, "curves_in_HSE06": {"columns": "x | Q in u½Å | the cell's energy in eV above its own minimum, of P_N–N_i(+2) | of P_N–N_i(+1). Brackets mark a point that the curve leaves out, as one charge's electrons are changing their state there or before it, and a dash one that wasn't obtained.", "points": ["-2.09 | -5.28 | 2.560 | –", "-1.48 | -3.74 | 1.373 | (4.429)", "-0.94 | -2.38 | 0.585 | 3.247", "-0.45 | -1.13 | 0.136 | 1.937", "0.00 | 0.00 | 0.000 | 0.983", "0.25 | 0.63 | 0.044 | 0.571", "0.50 | 1.27 | 0.176 | 0.261", "0.75 | 1.90 | 0.393 | 0.067", "1.00 | 2.53 | (0.662) | 0.000", "1.36 | 3.45 | (0.867) | 0.153", "1.71 | 4.34 | – | 0.615", "2.06 | 5.22 | – | 1.415", "2.41 | 6.11 | – | 2.615"]}, "host_crystal": {"primitive_cell_Å": ["3.1839 0.0000 0.0000", "-1.5920 2.7574 0.0000", "0.0000 0.0000 5.1846"], "supercell_matrix": [[3, -1, 1], [-2, -3, 2], [1, -2, -2]], "nearest_image_Å": 12.6, "means_over_directions_in_r²SCAN": {"optical_permittivity": 5.43, "static_permittivity": 9.95, "mean_longitudinal_optical_phonon_meV": 91}, "masses_of_one_band_and_valley_in_HSE06": {"electron": {"density_of_states": 0.2, "harmonic_mean": 0.2}, "hole": {"density_of_states": 1.4, "harmonic_mean": 0.51}}}, "notes_on_the_results": {"notes_with_values_in_HSE06_unless_they_name_another_method": ["This P_N–N_i(+2) lies 0.86 eV above the lowest that was found at that charge, and so is metastable. The level between the two charges' lowest states is at 1.18 eV from the valence band's edge.", "P_N–N_i(+2) is never the lowest charge if another defect of the same atoms counts at +3 (a negative U), by at least 0.36 eV: +3 and +1 are equal at 1.54 eV from the valence band's edge.", "In r²SCAN the level lies outside the gap, so one of the two charges would give up its carrier to a band."]}, "run_times": ["HSE06 relaxation and search for lower electronic states in our DFT code, 4 runs (157 atoms): 20 to 72 s each on one H100.", "HSE06 in our DFT code: both charges' relaxations, the points of both curves, and the searches for lower electronic states (157 atoms): 211 s on one H100.", "HSE06 relaxation of the perfect supercell, and band edges in the primitive cell, in our DFT code (156 atoms): 19 s on one H200.", "HSE06 electron–phonon couplings with the band edges in our DFT code (157 atoms): 165 s on one H100.", "DD-r²SCAN in our DFT code: both charges' relaxations, the points of both curves, and the searches for lower electronic states (157 atoms): 297 s on one H100.", "DD-r²SCAN relaxation of the perfect supercell, and band edges in the primitive cell, in our DFT code (156 atoms): 17 s on one H200.", "HISS in our DFT code: both charges' relaxations, the points of both curves, and the searches for lower electronic states (157 atoms): 256 s on one H100.", "HISS relaxation of the perfect supercell, and band edges in the primitive cell, in our DFT code (156 atoms): 28 s on one H200.", "r²SCAN in our DFT code: both charges' relaxations, the points of both curves, and the searches for lower electronic states (157 atoms): 1,219 s on 32 vCPUs (AMD EPYC 9755).", "r²SCAN relaxation of the perfect supercell, and band edges in the primitive cell, in our DFT code (156 atoms): 12 s on one H200."]}